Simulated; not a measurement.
{"series": "Guests making the same hops into vacancies of amorphous Ru₈₀P₂₀, in which only the guest changes", "guest": "W", "host": "amorphous Ru₈₀P₂₀", "what": "One W atom on a site of Ru, hopping into a vacancy of that site's element beside it. A real glass needn't diffuse by vacancies, which can close up, above all when it's warm.", "method": "Plane-wave PAW DFT in our DFT code, in neutral cells at the host's own lattice, with a Gaussian smearing of 0.1 eV and no vibrational terms. r²SCAN relaxed the atoms to about 0.025 eV/Å, and ran climbing-image elastic bands to 0.06, at the one k-point (¼, ¼, ¼) and without the program's default test that a top has only one unstable direction. Its energies are single points with a search for lower electronic states, on a shifted 2×2×2 mesh, with a smooth cutoff centred on 510 eV, and are extrapolated to no smearing. PBEsol and RPBE have the same structures, scaled to the host's volume in that functional, with no relaxation or search of their own, so a very low barrier can come out negative. They start from r²SCAN's state, or for a foreign guest from V to Ni afresh, with a moment on it.", "search": "The learned potential PET-MAD-S 1.6 tried 96 random vacancies, each with up to three of its nearest like atoms. 89 stayed open at both ends of a hop with a barrier, and each took its easiest such hop. r²SCAN ran 12 of them for the host's own atom, and these are among those that it confirmed. So they aren't a fair sample of all its sites, and probably favour that atom over a guest. A guest starts from that atom's band. The potential also relaxed three bowed paths for it, and r²SCAN ran the lowest that went another way, if that was about as low. Other neighbours' hops, and the vacancy's way back round the guest, weren't tried.", "definitions": "The substitution energy is that of exchanging a host atom for the guest, with both elements as reservoirs. It and the binding count from any lower state to which the host relaxed once its atom was put back (host_settled_by_eV). A vacancy's formation energy is against its own element too. The binding is positive where the guest makes the vacancy cheaper to form. The barrier is the path's top over its start. The activation over the host's own atom is the guest's barrier, less that atom's on the same hop and less the binding. An element's reference is its crystal, relaxed in each functional: body-centred cubic W; hexagonal close-packed Ru. A rate is (kT/h) exp(−barrier/kT), with that prefactor assumed, for a guest that is already at the start. It ignores the hop back, and so is no rate of diffusion. Neighbours lie within 0.45 Å of the sum of the two covalent radii. Charges and volumes are Bader's, and are null where the program warned of unstable basins at or beside the guest, and for Be, whose charges proved erratic. Moments are Hirshfeld's, and in a host that is otherwise no magnet a small one on the cell alone may be an artefact. atoms_near lists those within 3.6 Å of the guest, by their x, y and z from it in Å. band is at the one k-point, and gives each image's distance of the guest from its start in Å, and its energy in eV. Of the other bands, an unfinished one was usually stopped as too high, so its top is no saddle, and one to no well ends under 0.05 eV below its top. band's_warnings are the program's own codes. estimated_change_at_a_relaxed_volume_eV comes from the pressures and the bulk modulus, and isn't included in any value.", "lab_check": "This missed its check. In 16 cases in Pd–Cu–Si and Fe–Ni–B glasses, changes between guests in the main method's mean activation over the host's own atom were set against those in measured activation energies of diffusion (as tabulated by Faupel et al., Rev. Mod. Phys., 2003). They were off by a mean of 0.92 eV, or 105% of their measured size, and 20 of the 45 over 0.3 eV had the right sign. No barrier, binding, substitution energy or vacancy's energy was checked by itself.", "known_errors": "Sites differ, and one guest's barriers in one host scatter by a median 60% of their mean. A missed path leaves a barrier too high. Twice as many bowed paths from another seed moved 48 barriers by a mean of 0.000 eV (0.0% of their mean size). Going from the one k-point to the mesh moved 1309 barriers of voids and vacancies by a mean of 0.05 eV (5% of their mean size), and a 3×3×3 mesh then moved 16 voids' barriers by a mean of 0.02 eV (1% of their mean size). VASP's r²SCAN, on the same structures, differed from 23 barriers by a mean of 0.005 eV (0.5% of their mean size). The test of a top's order left 13 voids' barriers unchanged, 12 of them in metallic glasses. Three more, in trial cells of nitrides, gave no comparison, as the repeat found a lower start. No larger cell was tried.", "the_host": {"cells": "3 periodic cells with no surface, chosen from four or five for a low energy and no strong Bragg peak, though so small a cell can be partly ordered or demixed. Learned potentials quenched them from the melt (NEP89, under 1 GPa, at about 2 and 40 K/ps). The learned PET-MAD-S 1.6 annealed each briefly and kept whichever of 500 or more local disturbances, swaps of unlike atoms among them, lowered it, and r²SCAN relaxed it to about zero stress. Such a glass can still settle further, and a deposited film can be more porous, less pure or crystalline.", "atoms_in_a_cell": {"P": 20, "Ru": 80}, "in_r²SCAN_without_spin": {"density_g_cm3": 10.66, "one_cell's_rough_bulk_modulus_GPa": 290, "states_at_the_Fermi_level_per_eV_and_atom": 0.82, "mean_Bader_charges_e": {"P": -0.18, "Ru": 0.04}}}, "over_the_hops": {"on_Ru_sites": {"substitution_energy_eV": {"count": 4, "mean": {"r²SCAN": -0.36, "PBEsol": -0.43, "RPBE": -0.36}, "r²SCAN's_range": [-0.58, -0.1], "r²SCAN's_standard_error": 0.11, "methods'_agreement_beyond_0.05_eV": {"on_each_member's_sign": {"agree": 4, "disagree": 0}, "on_each_pair's_order": {"agree": 5, "disagree": 0, "too_close_to_tell": 1}}}, "binding_to_the_vacancy_eV": {"count": 4, "mean": {"r²SCAN": 0.04, "PBEsol": 0.03, "RPBE": 0.03}, "r²SCAN's_range": [-0.14, 0.17], "r²SCAN's_standard_error": 0.07, "methods'_agreement_beyond_0.05_eV": {"on_each_member's_sign": {"agree": 3, "disagree": 0, "too_close_to_tell": 1}, "on_each_pair's_order": {"agree": 5, "disagree": 0, "too_close_to_tell": 1}}}, "barrier_eV": {"count": 4, "mean": {"r²SCAN": 0.77, "PBEsol": 0.72, "RPBE": 0.73}, "r²SCAN's_range": [0.64, 0.9], "r²SCAN's_standard_error": 0.06, "methods'_agreement_beyond_0.05_eV": {"on_each_member's_sign": {"agree": 4, "disagree": 0}, "on_each_pair's_order": {"agree": 4, "disagree": 2}}}, "activation_over_the_host's_own_atom_eV": {"count": 4, "mean": {"r²SCAN": -0.24, "PBEsol": -0.28, "RPBE": -0.21}, "r²SCAN's_range": [-0.8, 0.11], "r²SCAN's_standard_error": 0.2, "methods'_agreement_beyond_0.05_eV": {"on_each_member's_sign": {"agree": 3, "disagree": 0, "too_close_to_tell": 1}, "on_each_pair's_order": {"agree": 6, "disagree": 0}}}}}, "hops": [{"hop": 1, "cell": 1, "between_sites_of": "Ru", "barrier_eV": {"r²SCAN": 0.84, "PBEsol": 0.92, "RPBE": 0.81}, "end_over_start_eV": {"r²SCAN": 0.28, "PBEsol": 0.23, "RPBE": 0.21}, "substitution_energy_eV": {"r²SCAN": -0.51, "PBEsol": -0.56, "RPBE": -0.5}, "binding_to_the_vacancy_eV": {"r²SCAN": -0.03, "PBEsol": -0.03, "RPBE": -0.04}, "activation_over_the_host's_own_atom_eV": {"r²SCAN": -0.8, "PBEsol": -0.83, "RPBE": -0.72}, "barrier_of_the_host's_own_atom_eV": {"PBEsol": 1.78, "RPBE": 1.57}, "vacancy's_formation_energy_with_no_guest_eV": {"r²SCAN": 1.56, "PBEsol": 1.79, "RPBE": 1.5}, "log10_of_the_hop's_rate_per_s": {"100 °C": {"r²SCAN": 1.5, "PBEsol": 0.4, "RPBE": 1.9, "spread": 1.5}, "400 °C": {"r²SCAN": 6.8, "PBEsol": 6.2, "RPBE": 7.1, "spread": 0.9}}, "in_r²SCAN": {"with_no_vacancy": {"distance_from_the_site_Å": 0.2, "neighbours": {"P": {"count": 1, "shortest_Å": 2.56, "mean_Å": 2.56}, "Ru": {"count": 11, "shortest_Å": 2.59, "mean_Å": 2.76}}, "charge_e": 0.96, "volume_Å³": 13.4, "moment_μB": 0.0}, "at_the_start": {"neighbours": {"P": {"count": 1, "shortest_Å": 2.58, "mean_Å": 2.58}, "Ru": {"count": 10, "shortest_Å": 2.54, "mean_Å": 2.75}}, "charge_e": 0.95, "volume_Å³": 14.2, "moment_μB": 0.0, "atoms_near": "Ru -1.73 1.66 0.84; Ru 1.46 0.37 2.08; P 0.79 -1.62 -1.84; Ru -0.55 -2.42 0.76; Ru -0.85 1.88 -1.59; Ru 1.93 -1.81 0.23; Ru -2.59 -0.89 0.04; Ru -1.25 -0.60 -2.41; Ru -1.20 -0.26 2.58; Ru 2.94 0.75 -0.21; Ru 1.46 1.68 -2.20; P -0.04 2.06 2.52"}, "at_the_top": {"neighbours": {"P": {"count": 1, "shortest_Å": 2.82, "mean_Å": 2.82}, "Ru": {"count": 12, "shortest_Å": 2.44, "mean_Å": 2.96}}, "charge_e": 0.98, "volume_Å³": 14.6, "moment_μB": 0.0}, "moving_most_across_the_top": "the guest", "at_the_end": {"neighbours": {"P": {"count": 2, "shortest_Å": 2.51, "mean_Å": 2.56}, "Ru": {"count": 10, "shortest_Å": 2.56, "mean_Å": 2.76}}, "charge_e": 0.94, "volume_Å³": 14.1, "moment_μB": 0.0}, "jump_Å": 2.38, "neighbours_left_behind": 6, "other_atoms_that_moved_over_1_Å": [], "band": [[0.0, 0.0], [0.3, 0.18], [1.0, 0.06], [1.7, 0.82], [2.3, -0.03], [2.4, 0.04], [2.4, 0.04], [2.4, 0.19], [2.4, 0.3]], "band's_warnings": ["neb_end_point"], "moved_with_spin": false, "rise_in_the_cell's_pressure_from_start_to_top_GPa": 0.57, "estimated_change_at_a_relaxed_volume_eV": {"barrier": 0.0}}}, {"hop": 2, "cell": 1, "between_sites_of": "Ru", "barrier_eV": {"r²SCAN": 0.71, "PBEsol": 0.52, "RPBE": 0.58}, "end_over_start_eV": {"r²SCAN": 0.09, "PBEsol": -0.01, "RPBE": 0.03}, "substitution_energy_eV": {"r²SCAN": -0.58, "PBEsol": -0.61, "RPBE": -0.56}, "binding_to_the_vacancy_eV": {"r²SCAN": 0.16, "PBEsol": 0.14, "RPBE": 0.1}, "activation_over_the_host's_own_atom_eV": {"r²SCAN": -0.01, "PBEsol": -0.12, "RPBE": -0.02}, "barrier_of_the_host's_own_atom_eV": {"r²SCAN": 0.57, "PBEsol": 0.5, "RPBE": 0.5}, "vacancy's_formation_energy_with_no_guest_eV": {"r²SCAN": 1.53, "PBEsol": 1.74, "RPBE": 1.46}, "log10_of_the_hop's_rate_per_s": {"100 °C": {"r²SCAN": 3.3, "PBEsol": 5.9, "RPBE": 5.0, "spread": 2.6}, "400 °C": {"r²SCAN": 7.8, "PBEsol": 9.3, "RPBE": 8.8, "spread": 1.5}}, "in_r²SCAN": {"with_no_vacancy": {"distance_from_the_site_Å": 0.1, "neighbours": {"Ru": {"count": 11, "shortest_Å": 2.54, "mean_Å": 2.72}}, "charge_e": 0.93, "volume_Å³": 13.5, "moment_μB": 0.0}, "at_the_start": {"neighbours": {"Ru": {"count": 10, "shortest_Å": 2.53, "mean_Å": 2.74}}, "charge_e": 0.93, "volume_Å³": 15.5, "moment_μB": 0.0, "cell's_moment_μB": 0.6}, "at_the_top": {"neighbours": {"P": {"count": 1, "shortest_Å": 2.61, "mean_Å": 2.61}, "Ru": {"count": 11, "shortest_Å": 2.55, "mean_Å": 2.96}}, "charge_e": 0.96, "volume_Å³": 16.0, "moment_μB": 0.0, "atoms_near": "Ru -0.46 -1.63 1.91; P 0.29 0.10 -2.59; Ru 0.46 0.78 2.50; Ru -1.07 1.77 -1.68; Ru 0.56 2.68 0.19; Ru 0.56 -1.98 -1.86; Ru -1.71 -2.28 -0.40; Ru 2.35 -0.78 1.72; Ru -2.87 -0.08 -1.49; P 0.36 -3.22 0.23; Ru 1.75 1.84 -2.06; Ru -2.82 1.72 0.33; Ru -2.19 0.08 2.73; Ru 2.56 -2.49 -0.28"}, "moving_most_across_the_top": "the guest", "at_the_end": {"neighbours": {"P": {"count": 1, "shortest_Å": 2.58, "mean_Å": 2.58}, "Ru": {"count": 12, "shortest_Å": 2.58, "mean_Å": 2.93}}, "charge_e": 0.97, "volume_Å³": 15.3, "moment_μB": 0.0}, "jump_Å": 2.34, "neighbours_left_behind": 5, "other_atoms_that_moved_over_1_Å": [], "band": [[0.0, 0.0], [0.3, 0.23], [0.8, 0.53], [1.3, 0.66], [1.8, 0.43], [2.3, 0.05], [2.3, 0.03]], "moved_with_spin": false, "rise_in_the_cell's_pressure_from_start_to_top_GPa": -0.98, "estimated_change_at_a_relaxed_volume_eV": {"barrier": -0.02}}}, {"hop": 3, "cell": 2, "between_sites_of": "Ru", "barrier_eV": {"r²SCAN": 0.64, "PBEsol": 0.65, "RPBE": 0.67}, "end_over_start_eV": {"r²SCAN": 0.05, "PBEsol": 0.07, "RPBE": 0.09}, "substitution_energy_eV": {"r²SCAN": -0.24, "PBEsol": -0.36, "RPBE": -0.27}, "binding_to_the_vacancy_eV": {"r²SCAN": -0.14, "PBEsol": -0.17, "RPBE": -0.09}, "activation_over_the_host's_own_atom_eV": {"r²SCAN": 0.11, "PBEsol": 0.16, "RPBE": 0.14}, "barrier_of_the_host's_own_atom_eV": {"r²SCAN": 0.67, "PBEsol": 0.65, "RPBE": 0.62}, "vacancy's_formation_energy_with_no_guest_eV": {"r²SCAN": 1.16, "PBEsol": 1.36, "RPBE": 1.12}, "log10_of_the_hop's_rate_per_s": {"100 °C": {"r²SCAN": 4.2, "PBEsol": 4.2, "RPBE": 3.8, "spread": 0.4}, "400 °C": {"r²SCAN": 8.4, "PBEsol": 8.3, "RPBE": 8.1, "spread": 0.3}}, "in_r²SCAN": {"with_no_vacancy": {"distance_from_the_site_Å": 0.1, "neighbours": {"P": {"count": 2, "shortest_Å": 2.46, "mean_Å": 2.65}, "Ru": {"count": 12, "shortest_Å": 2.6, "mean_Å": 2.87}}, "charge_e": 0.97, "volume_Å³": 13.8, "moment_μB": 0.0}, "at_the_start": {"neighbours": {"P": {"count": 2, "shortest_Å": 2.54, "mean_Å": 2.71}, "Ru": {"count": 11, "shortest_Å": 2.51, "mean_Å": 2.83}}, "charge_e": 0.94, "volume_Å³": 14.1, "moment_μB": 0.0, "atoms_near": "Ru -1.42 -1.93 0.76; P 1.26 2.18 -0.33; Ru -1.96 1.14 -1.37; Ru 0.53 -2.18 -1.42; Ru 2.69 -0.03 -0.13; Ru 1.26 1.50 1.95; Ru -0.31 -0.56 2.70; Ru 1.44 -2.13 1.08; Ru -2.49 0.65 1.14; Ru -0.84 2.65 0.54; P -2.23 -1.23 -1.31; Ru -0.71 -0.49 -3.00; P -0.94 1.62 2.73; Ru -0.08 2.01 -2.84"}, "at_the_top": {"neighbours": {"P": {"count": 2, "shortest_Å": 2.45, "mean_Å": 2.53}, "Ru": {"count": 9, "shortest_Å": 2.45, "mean_Å": 2.81}}, "charge_e": 0.95, "volume_Å³": 14.4, "moment_μB": 0.0, "atoms_near": "P -0.57 2.05 1.22; Ru 1.65 0.50 1.75; Ru -1.48 -2.06 0.31; Ru -2.07 -0.15 -1.50; P -0.10 -1.51 -2.13; Ru 0.46 0.89 -2.45; Ru 2.61 0.56 -0.74; Ru 1.17 2.64 -0.16; Ru -1.37 2.33 -1.18; Ru 0.21 -1.79 2.45; P 0.89 -3.11 0.61; Ru -3.14 1.39 0.46"}, "moving_most_across_the_top": "the guest", "at_the_end": {"neighbours": {"P": {"count": 3, "shortest_Å": 2.4, "mean_Å": 2.67}, "Ru": {"count": 9, "shortest_Å": 2.48, "mean_Å": 2.82}}, "charge_e": 0.92, "volume_Å³": 14.1, "moment_μB": 0.0}, "jump_Å": 2.87, "neighbours_left_behind": 8, "other_atoms_that_moved_over_1_Å": ["Ru 1.0"], "band": [[0.0, 0.0], [0.5, 0.15], [1.2, 0.27], [1.9, 0.62], [2.2, 0.67], [2.5, 0.55], [2.8, 0.22], [2.9, 0.14]], "moved_with_spin": false, "rise_in_the_cell's_pressure_from_start_to_top_GPa": 0.01, "estimated_change_at_a_relaxed_volume_eV": {"barrier": 0.0}}}, {"hop": 4, "cell": 3, "between_sites_of": "Ru", "barrier_eV": {"r²SCAN": 0.9, "PBEsol": 0.79, "RPBE": 0.84}, "end_over_start_eV": {"r²SCAN": -1.03, "PBEsol": -1.19, "RPBE": -1.01}, "substitution_energy_eV": {"r²SCAN": -0.1, "PBEsol": -0.17, "RPBE": -0.13}, "binding_to_the_vacancy_eV": {"r²SCAN": 0.17, "PBEsol": 0.19, "RPBE": 0.14}, "activation_over_the_host's_own_atom_eV": {"r²SCAN": -0.27, "PBEsol": -0.32, "RPBE": -0.26}, "barrier_of_the_host's_own_atom_eV": {"r²SCAN": 1.0, "PBEsol": 0.92, "RPBE": 0.97}, "vacancy's_formation_energy_with_no_guest_eV": {"r²SCAN": 1.51, "PBEsol": 1.84, "RPBE": 1.46}, "log10_of_the_hop's_rate_per_s": {"100 °C": {"r²SCAN": 0.7, "PBEsol": 2.3, "RPBE": 1.5, "spread": 1.6}, "400 °C": {"r²SCAN": 6.4, "PBEsol": 7.2, "RPBE": 6.9, "spread": 0.8}}, "in_r²SCAN": {"with_no_vacancy": {"distance_from_the_site_Å": 0.2, "neighbours": {"P": {"count": 2, "shortest_Å": 2.53, "mean_Å": 2.78}, "Ru": {"count": 11, "shortest_Å": 2.46, "mean_Å": 2.77}}, "charge_e": 0.96, "volume_Å³": 13.2, "moment_μB": 0.0}, "at_the_start": {"neighbours": {"P": {"count": 2, "shortest_Å": 2.49, "mean_Å": 2.61}, "Ru": {"count": 10, "shortest_Å": 2.46, "mean_Å": 2.81}}, "charge_e": 1.01, "volume_Å³": 14.2, "moment_μB": 0.0, "atoms_near": "Ru -1.03 2.20 -0.39; P 1.57 -1.17 1.54; Ru -0.68 -1.01 -2.24; Ru -0.76 -0.66 2.34; Ru 1.25 -2.25 -0.81; P -2.34 0.34 -1.36; Ru 1.77 2.07 -0.18; Ru 0.50 1.36 -2.49; Ru -2.74 0.34 0.84; Ru 2.68 0.04 -1.42; Ru 1.66 1.13 2.37; Ru -1.16 1.97 2.22; Ru 0.30 -3.09 1.75"}, "at_the_top": {"neighbours": {"P": {"count": 2, "shortest_Å": 2.55, "mean_Å": 2.57}, "Ru": {"count": 9, "shortest_Å": 2.45, "mean_Å": 2.9}}, "charge_e": 1.02, "volume_Å³": 14.8, "moment_μB": 0.0}, "moving_most_across_the_top": "the guest", "at_the_end": {"neighbours": {"P": {"count": 3, "shortest_Å": 2.85, "mean_Å": 3.01}, "Ru": {"count": 12, "shortest_Å": 2.51, "mean_Å": 2.84}}, "charge_e": 1.04, "volume_Å³": 13.4, "moment_μB": 0.0}, "jump_Å": 2.25, "neighbours_left_behind": 5, "other_atoms_that_moved_over_1_Å": [], "band": [[0.0, 0.0], [0.0, 0.04], [0.1, 0.0], [0.2, 0.06], [0.5, 0.3], [1.0], [1.8, -0.3], [2.2, -1.08], [2.2, -1.04], [2.2, -1.07], [2.2, -1.09]], "moved_with_spin": false, "rise_in_the_cell's_pressure_from_start_to_top_GPa": -0.32, "estimated_change_at_a_relaxed_volume_eV": {"barrier": -0.01}}}], "run_times": ["r²SCAN relaxations and elastic bands in our DFT code, for a hop into a vacancy, 4 runs (99 atoms): 25 to 40 s each on one H200.", "searches for lower electronic states, and single points in r²SCAN, PBEsol and RPBE, in our DFT code, 6 runs (99 to 100 atoms): 35 to 132 s each on one H200.", "a search for paths on the learned potential PET-MAD-S 1.6, 4 runs (99 atoms): 346 to 791 s each on 4 vCPUs (AMD EPYC, Intel Xeon).", "r²SCAN relaxations and elastic bands in our DFT code, for a hop into a vacancy, 4 runs (99 atoms): 390 to 792 s each on 16 vCPUs (AMD EPYC, Intel Xeon 6975P-C).", "searches for lower electronic states, and single points in r²SCAN, PBEsol and RPBE, in our DFT code, 8 runs (99 to 100 atoms): 582 to 5,213 s each on 16 vCPUs (AMD EPYC, AMD EPYC 9755, Intel Xeon).", "r²SCAN relaxations in our DFT code, of a guest on the host's site, 4 runs (100 atoms): 80 to 160 s each on 8 vCPUs (AMD EPYC).", "r²SCAN relaxation of an element's crystal in our DFT code, 2 runs (1 to 2 atoms): 9 to 12 s each on 8 vCPUs (AMD EPYC).", "PBEsol relaxation of an element's crystal in our DFT code, 2 runs (1 to 2 atoms): 7 to 9 s each on 8 vCPUs (AMD EPYC).", "RPBE relaxation of an element's crystal in our DFT code, 2 runs (1 to 2 atoms): 8 s each on 8 vCPUs (AMD EPYC).", "searches for lower electronic states, and single points in r²SCAN, PBEsol and RPBE, in our DFT code (100 atoms): 36 s on one H100."]}